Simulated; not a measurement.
{"formula": "Pb3V2O8", "space_group": "C2", "property": "large polarons", "method": {"name": "r²SCAN, by Fröhlich's model and Feynman's solution of it, from the band masses, the Born charges and the vibrations at Γ", "program": "dft", "known_error": "In our tests on six simple semiconductors and halides, the electrons' coupling lay within 20% of the value that follows from measurements in five (listed by Devreese, arXiv:cond-mat/0004497) and was half of it in CuCl (whose measured phonon we took from memory), and holes, edges of d or f bands and compounds of Pb, Bi or Po weren't tested."}, "notes": ["Spin–orbit coupling is left out. Where an edge is made of the levels of Pb, other than s levels, it can change that carrier's mass severalfold, and the other values change with the mass.", "Masses are in electron masses, at the polar phonons' energy from each band edge, and α is the Fröhlich coupling. The model leaves out short-range forces, which can trap a carrier whatever its α.", "Here k is in the reciprocal vectors of the cell that is given.", "The remaining notes are on the crystal's structure and ground state.", "In our tests on thirteen oxides of pentavalent V, the gap in r²SCAN was from 13% narrower than the measured one to 30% wider, and more often wider.", "With spin–orbit coupling a gap in r²SCAN is usually too narrow, so it needn't be nearer the real one than the gap without."], "structure": {"cell": {"a": 9.405, "b": 6.298, "c": 7.483, "beta": 116.19}, "sites": [["Pb", "2a", 0, 0, 0], ["Pb", "4c", 0.2244, 0.946, 0.6187], ["V", "4c", 0.0937, 0.5054, 0.7982], ["O", "4c", 0.026, 0.2868, 0.2933], ["O", "4c", 0.0381, 0.7097, 0.2335], ["O", "4c", 0.2045, 0.5603, 0.6733], ["O", "4c", 0.2249, 0.4579, 0.0392]], "relaxed_in": "r²SCAN", "starting_structure": "a calculated one from the Materials Project"}, "values": {"electron_frohlich_coupling": 5.51, "electron_polaron_binding_meV": null, "electron_polaron_mass_m_e": null, "hole_frohlich_coupling": 4.12, "hole_polaron_binding_meV": 162, "hole_polaron_mass_m_e": 3.8, "mean_longitudinal_polar_phonon_meV": 37}, "ground_state": {"method": "r²SCAN", "program": "dft", "energy_above_hull_meV_per_atom": 0, "magnetic_order": "none"}, "notes_on_the_results": {"notes": ["ε∞ is 5.00 and ε₀ is 31.5, and 1/ε∞ − 1/ε₀, as a mean over directions, is 0.168. The longitudinal polar modes that screen most lie between 20 and 109 meV. One mean stands for them only roughly.", "Electrons, at the zone-boundary point k = (0, 0, 0.5): the conductivity mass is 2.0, and α uses ⟨√m⟩² = 2.5. Summed over the polar modes, α is 5.51, and with a mean phonon of 37 meV the length √(ħ/2mω) is 6.4 Å. The polaron is bound by 226 meV, and its mass is 36. With the band's anisotropy, the coupling is taken to add to the polaron's mass as α = 7.31 would in a round band. By direction and band, the masses run from about 0.99 to 12 or more, so one mass stands for them only roughly. The polaron's binding and mass count as no value, since so strongly coupled a carrier may well trap itself and hop, which a large polaron's model doesn't describe. Another valley at the zone-boundary point k = (1, 0, −0.5), 0.10 eV further from the gap, is left out.", "Holes, at the zone-boundary point k = (0, 0, 0.5): the conductivity mass is 1.4, and α uses ⟨√m⟩² = 1.4. Summed over the polar modes, α is 4.12, and with a mean phonon of 37 meV the length √(ħ/2mω) is 8.6 Å. The polaron is bound by 162 meV, and its mass is 3.8."]}, "run_times": {"this_property": ["r²SCAN DFPT Γ-point phonons, permittivity and Born charges with their ground state (13 atoms, 48 k-points, further k-points of its own for the field's response): 41 s on 16 vCPUs (Intel Xeon).", "r²SCAN DFPT Γ-point phonons with their ground state (13 atoms, 196 k-points): 59 s on 16 vCPUs (AMD EPYC).", "r²SCAN single point with band energies (13 atoms, 48 k-points, bands at 105 k-points): 8 s on 16 vCPUs (AMD EPYC).", "r²SCAN single point with band energies, 5 runs (13 atoms, 48 k-points): from 7 s (bands at 5 k-points) to 24 s (bands at 17 k-points) on 4 vCPUs, summing to 64 s.", "Together these used 33 vCPU-minutes."]}}